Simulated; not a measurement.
{"material": "amorphous Hf₀.₈Al₀.₂O₁.₃₈N₀.₃₅ on 4H-SiC", "family": "amorphous insulators on GaN and silicon carbide", "design": {"channel": "4H-SiC", "host": "Hf", "guest": "Al", "share": 0.2, "nitrogen": 0.2}, "what": "band alignment of amorphous Hf₀.₈Al₀.₂O₁.₃₈N₀.₃₅ on 4H-SiC(0001)", "method": "The line-up is the mean of 10 stacks in r²SCAN, and the insulator's edges are the median of 6 vibrating cells in dielectric-dependent PBE0. All were quenched with the learned potential PET-MAD. The channel's edges are HSE06's, with spin–orbit coupling. The code is our DFT code, but for the channel's lattice and spin–orbit shift and the permittivity, which are VASP's. The interfaces are abrupt, with no interlayer. A stack has a gap if r²SCAN gives it over 0.3 eV at its one k-point. The others are averaged in, and the barriers are unsound if they are the majority. The optical permittivity is from r²SCAN in VASP.", "check_against_measurements": {"summary": "Barriers for holes were compared with 18 photoemission values from three groups, mostly of simple oxides on GaN. A change of insulator within one group's values was 0.63 eV off, against 1.03 eV for predicting no change, but among the metal oxides alone it was hardly better than predicting no change. Barriers for electrons failed the same check (1.6 eV off, no better than no change), and oxynitrides, the interface's own dipole and the other properties are unchecked.", "properties": {"barrier for holes": {"bar": "missed, with an error in a change of 0.63 eV, where 0.5 was allowed and predicting no change gives 1.03", "least_change_taken_as_resolved": "0.65 eV"}}, "failed": {"barrier for electrons": "an error in a change of 1.63 eV, against a bar of 0.50 and 1.60 for predicting no change"}}, "known_limit": "Against 12 measured cases on GaN and SiC, ten of this method's conduction edges were within about 0.8 eV, as often high as low. MgO's was about 3 eV too low, and that of an oxide of Al and Ti 1.5 eV too high. So a change in the barrier for electrons between insulators was no better than predicting none.", "caveats": ["By our own rule, a cell is partly crystallised if its cations' strongest Bragg peak is over half a perfect crystal's. Glassy ones have 0.15 to 0.4 of it, and some lie between.", "The hybrid's gaps of these glasses can miss those of real films by about 2 eV either way. Silica's is 9.9 eV against a measured 8.9 (Afanas'ev and Stesmans, 2000), and MgO's barriers on GaN are 2.3 eV for holes and 0.1 for electrons, against a measured 1.2 and 2.8 (Supardan and colleagues, 2019)."], "against_photoemission": "This very pair wasn't compared. In the check's HfO₂ on 4H-SiC, the insulator's conduction edge over the channel's valence edge is 0.23 eV above one group's measured value, and the barrier for holes is 0.57 eV above one group's measured value. Nitrogen moves the valence edge, and this design may miss by another amount.", "percent_of_stacks_with_a_gap": 100.0, "channel_gap_ev": 3.137, "values": {"electron_barrier_ev": 0.655, "hole_barrier_ev": 1.08, "insulator_gap_ev": 4.871, "density_g_cm3": 8.332, "optical_permittivity": 4.436}, "standard_errors_of_sampling": {"electron_barrier_ev": 0.137, "hole_barrier_ev": 0.099, "insulator_gap_ev": 0.124, "density_g_cm3": 0.071, "optical_permittivity": 0.04}, "partly_crystallised_but_counted_with_the_rest": {"stacks": "0 of 10", "cells_of_the_glass": "0 of 6"}, "definitions": "The barrier for holes is the channel's valence edge less the insulator's, and that for electrons is the insulator's conduction edge less the channel's. By our own rule, the glass's valence edge passes over one filled level for every 20 anions, which in oxides usually puts it 0.2 to 0.7 eV under the highest, and with nitrogen can put it further. Its conduction edge passes over up to as many empty levels that are spread over fewer than ten atoms.", "run_times": ["r²SCAN and HSE06 on the channel's crystal in our DFT code (8 atoms): 8 s on 16 vCPUs (Intel Xeon).", "melt, quench and vibrations of the glass with PET-MAD, 6 runs (109 atoms): 2,021 to 3,197 s each on 4 vCPUs (AMD EPYC).", "r²SCAN relaxation of the glass in our DFT code, 6 runs (109 atoms): 165 to 440 s each on 16 vCPUs (AMD EPYC).", "levels of the glass in our DFT code, once with HSE06 and twice with dielectric-dependent PBE0, 6 runs (109 atoms): 573 to 859 s each on 16 vCPUs (AMD EPYC, Intel Xeon).", "melt and quench of the insulator on the channel with PET-MAD, 10 runs (277 atoms): 1,428 to 2,569 s each on 16 vCPUs (AMD EPYC).", "r²SCAN relaxation of the stack in our DFT code, 10 runs (373 atoms): 226 to 657 s each on 16 vCPUs (AMD EPYC, Intel Xeon)."]}